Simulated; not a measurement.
{"formula": "MnP3O9", "space_group": "Cc", "property": "band gap and magnetic moments under pressure", "method": {"name": "r²SCAN+U (U = 1.7 eV on Mn), from cells of slightly less and more volume with the shape and atoms relaxed, at 0 K", "program": "dft", "known_error": "In our tests of r²SCAN on nine mostly stiff crystals without moments, the gap's dE/d ln V was on average 1.0 eV from the measured one and its dE/dP 7 meV per GPa, though a soft crystal's error per GPa can be many times that, and those tests say nothing of a magnet's slopes."}, "notes": ["The remaining notes are on the crystal's structure and ground state.", "In our tests on oxides, the gap in r²SCAN with a U missed measured ones by 0.5 eV on average, and was about as often too wide as too narrow.", "r²SCAN+U can choose the wrong magnetic order, or give one to a crystal that really has none."], "caution": "Some of these results are doubtful; see the notes after them.", "structure": {"cell": {"a": 11.381, "b": 6.578, "c": 9.669, "beta": 91.32}, "sites": [["Mn", "4a", 0, 0.0209, 0], ["P", "4a", 0.0581, 0.3148, 0.7482], ["P", "4a", 0.133, 0.2554, 0.235], ["P", "4a", 0.3103, 0.4176, 0.7673], ["O", "4a", 0.0187, 0.2246, 0.614], ["O", "4a", 0.0462, 0.4466, 0.2355], ["O", "4a", 0.114, 0.1259, 0.3566], ["O", "4a", 0.1267, 0.156, 0.0943], ["O", "4a", 0.1954, 0.2801, 0.7721], ["O", "4a", 0.259, 0.3588, 0.2437], ["O", "4a", 0.3644, 0.4035, 0.9105], ["O", "4a", 0.3829, 0.3587, 0.6494], ["O", "4a", 0.493, 0.2475, 0.3742]], "relaxed_in": "r²SCAN+U (U = 1.7 eV on Mn)", "starting_structure": "a calculated one from the Alexandria database"}, "values": {"gap_slope_with_pressure_meV_per_GPa": null, "gap_slope_with_log_volume_eV": null, "least_direct_gap_slope_with_log_volume_eV": null, "log_moment_slope_with_log_volume": 0.07, "hydrostatic_bulk_modulus_GPa": 48.2}, "ground_state": {"method": "r²SCAN+U", "program": "dft", "energy_above_hull_meV_per_atom": 23, "band_gap_eV": 1.83, "magnetic_order": "ferromagnetic", "kind_of_order_is_decided_in_this_method": false}, "notes_on_the_results": {"notes": ["With 2% less and more volume (steps of 0.02 in ln V), and the shape and atoms relaxed, in the same magnetic order, the pressure changes by +1.01 and −0.92 GPa, which is a bulk modulus of 48.2 GPa. Each 1% of volume changes a by 0.36%, b by 0.33% and c by 0.32%, and the angles too.", "The r²SCAN+U gap changes by −20 meV when squeezed and by +10 meV when stretched. Those make no single slope. The squeezed side alone gives a dE/d ln V of 1.00 eV and the stretched side 0.50, and neither counts as a result.", "The least direct gap changes by −26 meV when squeezed and by +15 meV when stretched. Those make no single slope. The squeezed side alone gives a dE/d ln V of 1.29 eV and the stretched side 0.74, and neither counts as a result.", "The integral of the spin density's size, which is 0.32 μB per atom, changes by −0.14% when squeezed and by +0.15% when stretched, so d ln m/d ln V is 0.07. The net moment doesn't change.", "The remaining notes are on the crystal's structure and ground state.", "The crystal lies 23 meV per atom above another structure of this formula, one from the Materials Project in space group Pccn.", "The magnetic order is undecided, since the lowest states are too close to rank with confidence."]}, "run_times": {"this_property": ["r²SCAN+U relaxation in a fixed cell, 9 runs (26 atoms, 120 k-points, spin-polarised): from 50 s (4 steps) to 3.1 min (5 steps) on 16 vCPUs, summing to 18 min.", "r²SCAN+U single point with band energies, 3 runs (26 atoms, 120 k-points, bands at 61 k-points, spin-polarised): 32 to 48 s each on 16 vCPUs (AMD EPYC), summing to 1.9 min.", "Together these used 5.4 vCPU-hours."]}}